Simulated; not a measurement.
{"formula": "Nb5P4", "space_group": "I4/m", "property": "plasma frequency and Fermi velocity", "method": {"name": "r²SCAN", "program": "The DFT code and BoltzTraP2 26.3.1", "known_error": "In our tests on 28 metals, its plasma frequencies missed the measured ones by 13% in the median and were mostly too high, most of all in the magnets Fe and FeSn, at 1.7 and 2.6 times the measured."}, "notes": ["BoltzTraP2 interpolated the bands from 527 irreducible k-points. The sums over the Fermi surface are at 300 K, without spin–orbit coupling. The plasma frequency is Drude's, unscreened. All electrons are taken to have one mean free path λ, which isn't calculated. Correlations that make electrons heavier are left out."], "structure": {"cell": {"a": 9.713, "c": 3.412}, "sites": [["Nb", "2a", 0, 0, 0], ["Nb", "8h", 0.3011, 0.3716, 0], ["P", "8h", 0.059, 0.2696, 0]], "relaxed_in": "r²SCAN", "starting_structure": "a calculated one from the Alexandria database"}, "values": {"plasma_frequency_eV": 2.32, "rms_fermi_velocity_1e5_m_per_s": 3.16, "resistivity_times_mean_free_path_1e-16_ohm_m2": 30.9, "lowest_plasma_frequency_eV": 1.93, "highest_plasma_frequency_eV": 2.94, "resistivity_times_mean_free_path_along_best_axis_1e-16_ohm_m2": 20.2, "resistivity_times_mean_free_path_along_worst_axis_1e-16_ohm_m2": 42.0}, "ground_state": {"method": "r²SCAN", "program": "dft", "energy_above_hull_meV_per_atom": 179, "magnetic_order": "none"}, "notes_on_the_results": {"notes": ["The plasma frequency is 1.93 eV in the ab plane and 2.94 along c, with a root mean square of 2.32. On their own k-mesh, these sums have 0.37 states per eV and atom at the Fermi level.", "The resistivity times λ is 42.0 × 10⁻¹⁶ Ω m² in the ab plane and 20.2 along c, with a harmonic mean of 30.9."]}, "run_times": {"this_property": ["r²SCAN single point with band energies, 5 runs (9 atoms, 324 k-points): from 9 s (bands at 96 k-points) to 13 s (bands at 320 k-points) on 16 vCPUs (Intel Xeon), summing to 57 s.", "BoltzTraP2, band interpolation and Boltzmann transport, 3 runs (9 atoms, 4 bands): from 2 s (96 irreducible k-points) to 3 s (527 irreducible k-points) on 4 vCPUs (AMD EPYC), summing to 7 s.", "Together these used 16 vCPU-minutes."]}}